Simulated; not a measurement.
{"formula": "PbCuAsS3", "space_group": "Pmn2_1", "property": "band gap", "method": {"name": "HSE06, without phonons or spin–orbit coupling, but for the values that name the coupling", "program": "dft", "known_error": "In our tests on 56 compounds of Tl, Pb or Bi, HSE06 without spin–orbit coupling missed the measured gap by 0.5 eV on average, and was usually too wide."}, "notes": ["The change that spin–orbit coupling makes to the gap is from HSE06 made self-consistent with it.", "HSE06's band edges weren't searched for again with the coupling, so its gap with that may really be narrower.", "In our tests on 16 gaps under 4 eV, HSE06 with the coupling was 0.2 eV narrower than measured on average, and it can be 1 eV narrower in an ionic crystal."], "caution": "The crystal's structure or ground state is in some doubt; see the notes after the results.", "values": {"band_gap_eV": 1.72, "gap_type": "direct", "valence_top_at": "Γ", "conduction_bottom_at": "Γ", "least_direct_gap_eV": 1.72, "band_gap_with_spin_orbit_eV": 1.25, "gap_type_with_spin_orbit": "indirect, but nearly direct", "least_direct_gap_with_spin_orbit_eV": 1.28}, "measured": ["Measured: band gap 1.33 eV (295 K).", "Measured: band gap 1.31 eV (orthorhombic)."], "structure": {"cell": {"a": 7.611, "b": 8.148, "c": 8.961}, "sites": [["Pb", "2a", 0, 0.0483, 0], ["Pb", "2a", 0, 0.4189, 0.3081], ["Cu", "4b", 0.239, 0.226, 0.7304], ["As", "2a", 0, -0.0002, 0.4668], ["As", "2a", 0, 0.5671, 0.8815], ["S", "2a", 0, 0.2472, 0.5828], ["S", "2a", 0, 0.7177, 0.0999], ["S", "4b", 0.2249, 0.0467, 0.304], ["S", "4b", 0.2279, 0.3953, 0.9372]], "relaxed_in": "r²SCAN", "starting_structure": "a measured one from the Crystallography Open Database"}, "ground_state": {"method": "r²SCAN", "program": "dft", "energy_above_hull_meV_per_atom": 7, "band_gap_eV": 1.05, "band_gap_with_spin_orbit_eV": 0.63, "magnetic_order": "none"}, "notes_on_the_results": {"notes": ["The remaining notes are on the crystal's structure and ground state.", "The ground state's band edges weren't searched for again with spin–orbit coupling, so its gap with that may be too wide."]}, "run_times": {"this_property": ["HSE06 single point with band energies (24 atoms, 36 k-points, bands at 11 k-points): 75 s on 32 vCPUs (AMD EPYC).", "HSE06 single point with band energies (24 atoms, 8 k-points, bands at 2 k-points): 31 s on 16 vCPUs (AMD EPYC).", "HSE06+SOC single point with band energies (24 atoms, 8 k-points, bands at 2 k-points): 2.9 min on 32 vCPUs (AMD EPYC).", "Together these used 2.3 vCPU-hours."]}}